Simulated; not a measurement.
{"formula": "Sn5Sb", "space_group": "P6/mmm", "property": "orbital make-up of the electronic states", "method": {"name": "r²SCAN, with Löwdin's projections of the states", "program": "our DFT code", "known_error": "In our tests on 61 crystals, our DFT code and VASP agreed within 0.05 eV on a centre and 1 point on a share nine times in ten, but another choice of orbitals often changes a share by 10 to 60% of itself, and typically moves a centre by 0.1 eV, or by 0.3 for an early metal's d and 0.7 for a metal's p."}, "notes": ["Our DFT code projects the states on free atoms' orbitals, made orthogonal by Löwdin's method, and our own script averages over energy, so counts and shares are approximate.", "A shell's centre is the mean energy of the middle 80% of its filled states, over all its element's atoms, and its marks are the means around their 10% and 90% points. Its count includes its share of the bonds, so a formally empty shell has one too.", "Energies are from the Fermi level, and states are counted down to −17 eV. A shell may have gaps between its marks, so its centre is a mean and needn't be a level. Weight in a distant band can pull a mark far out, and the centre too.", "Densities of states are of both spins, and are converged to about 5%, except beside narrow peaks and in dips. Those at the Fermi level are averaged over about 0.1 eV, so beside a steep edge they take in its tail.", "The rest of the states lies in shells that aren't named, such as most elements' outer s, or in no orbital, as between the atoms.", "These states are calculated without spin–orbit coupling, which would split Sb 5p and Sn 5p.", "The remaining notes are on the crystal's structure and ground state.", "r²SCAN puts grey tin, the reference for Sn, about 0.1 eV per atom too far below white tin, the metal (against the real difference in Mehl et al., arXiv:2010.07168). So a metal's formation energy can be about 0.1 eV too high for each Sn atom, as our fit to measured intermetallics also finds, with a wide scatter. That changes its energy above the hull only where elemental Sn is a competing phase."], "structure": {"cell": {"a": 5.626, "c": 6.117}, "sites": [["Sn", "1a", 0, 0, 0], ["Sn", "2c", "1/3", "2/3", 0], ["Sn", "2d", "1/3", "2/3", 0.5], ["Sb", "1b", 0, 0, 0.5]], "relaxed_in": "r²SCAN", "starting_structure": "a calculated one from the Alexandria database"}, "values": {"filled_shells": {"Sn 5s": {"electrons_per_atom": 1.6, "centre_eV": -6.87, "lower_mark_eV": -10.0, "upper_mark_eV": -2.3}, "Sn 5p": {"electrons_per_atom": 2.4, "centre_eV": -3.28, "lower_mark_eV": -8.6, "upper_mark_eV": -0.6}, "Sb 5s": {"electrons_per_atom": 1.7, "centre_eV": -9.13, "lower_mark_eV": -11.2, "upper_mark_eV": -3.7}, "Sb 5p": {"electrons_per_atom": 3.2, "centre_eV": -3.12, "lower_mark_eV": -7.6, "upper_mark_eV": -0.7}}, "states_at_the_fermi_level_per_eV_per_atom": 0.44, "mean_states_per_eV_per_atom_in_ranges_from_the_fermi_level": {"−1.5 to 0 eV": 0.49, "−0.3 to 0 eV": 0.45, "0 to 0.3 eV": 0.48, "0 to 1.5 eV": 0.5}, "shares_at_the_fermi_level_percent": {"Sn 5p": 66, "Sn 5s": 15, "Sb 5p": 14, "Sb 5s": 2, "the rest": 3}, "states_at_the_fermi_level_per_eV_per_atom_of_its_element": {"Sn 5s": 0.08, "Sn 5p": 0.35, "Sb 5s": 0.051, "Sb 5p": 0.37}}, "ground_state": {"method": "r²SCAN", "program": "our DFT code", "energy_above_hull_meV_per_atom": 143, "magnetic_order": "none"}, "notes_on_the_results": {"notes": ["Within 1.5 eV of the Fermi level the density of states, per eV and atom and averaged over about 0.1 eV, is highest (0.61) at the lower end of that range. Within 1.5 eV of the Fermi level it is lowest (0.44) at the Fermi level."]}, "run_times": {"this_property": ["Our DFT code, r²SCAN single point with density of states (6 atoms, 294 k-points, 2,156-point k-mesh for the density of states): 32 s on 4 vCPUs (AMD EPYC)."]}}